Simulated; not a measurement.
{"formula": "Sr3Mg2In9", "space_group": "Immm", "property": "orbital make-up of the electronic states", "method": {"name": "r²SCAN, with Löwdin's projections of the states", "program": "our DFT code", "known_error": "In our tests on 61 crystals, our DFT code and VASP agreed within 0.05 eV on a centre and 1 point on a share nine times in ten, but another choice of orbitals often changes a share by 10 to 60% of itself, and typically moves a centre by 0.1 eV, or by 0.3 for an early metal's d and 0.7 for a metal's p."}, "notes": ["Our DFT code projects the states on free atoms' orbitals, made orthogonal by Löwdin's method, and our own script averages over energy, so counts and shares are approximate.", "A shell's centre is the mean energy of the middle 80% of its filled states, over all its element's atoms, and its marks are the means around their 10% and 90% points. Its count includes its share of the bonds, so a formally empty shell has one too.", "Energies are from the Fermi level, and states are counted down to −17 eV. A shell may have gaps between its marks, so its centre is a mean and needn't be a level. Weight in a distant band can pull a mark far out, and the centre too.", "Densities of states are of both spins, and are converged to about 5%, except beside narrow peaks and in dips. Those at the Fermi level are averaged over about 0.1 eV, so beside a steep edge they take in its tail.", "The rest of the states lies in shells that aren't named, such as most elements' outer s, or in no orbital, as between the atoms. Most metals' empty p shells aren't projected on, so their neighbours' counts and shares take in part of that weight.", "The empty d shell of Sr is projected on for the shares, and not for the counts.", "The d shell of Sr is wide enough to take in part of the neighbours' states, so its weight at the Fermi level can be too high.", "These states are calculated without spin–orbit coupling, which would split In 5p."], "values": {"filled_shells": {"In 5s": {"electrons_per_atom": 1.2, "centre_eV": -5.79, "lower_mark_eV": -8.3, "upper_mark_eV": -2.0}, "In 5p": {"electrons_per_atom": 2.5, "centre_eV": -2.73, "lower_mark_eV": -6.6, "upper_mark_eV": -0.7}}, "states_at_the_fermi_level_per_eV_per_atom": 0.4, "mean_states_per_eV_per_atom_in_ranges_from_the_fermi_level": {"−1.5 to 0 eV": 0.39, "−0.3 to 0 eV": 0.36, "0 to 0.3 eV": 0.38, "0 to 1.5 eV": 0.42}, "shares_at_the_fermi_level_percent": {"In 5p": 52, "Sr 4d": 25, "In 5s": 14, "the rest": 9}, "states_at_the_fermi_level_per_eV_per_atom_of_its_element": {"Sr 4d": 0.46, "In 5s": 0.09, "In 5p": 0.32}}, "structure": {"cell": {"a": 4.852, "b": 10.957, "c": 14.512}, "sites": [["Sr", "2a", 0, 0, 0], ["Sr", "4i", 0, 0, 0.2996], ["Mg", "4h", 0, 0.1879, 0.5], ["In", "2d", 0.5, 0, 0.5], ["In", "8l", 0, 0.2845, 0.1443], ["In", "8l", 0, 0.3667, 0.3448]], "relaxed_in": "r²SCAN", "starting_structure": "a calculated one from the Alexandria database"}, "ground_state": {"method": "r²SCAN", "program": "our DFT code", "energy_above_hull_meV_per_atom": 13, "magnetic_order": "none"}, "notes_on_the_results": {"notes": ["Within 1.5 eV of the Fermi level the density of states, per eV and atom and averaged over about 0.1 eV, is highest (0.59) at the lower end of that range. Within 1.5 eV of the Fermi level it is lowest (0.28) at −0.60 eV."]}, "run_times": {"this_property": ["Our DFT code, r²SCAN single point with density of states, 2 runs (14 atoms, 8×8×8 k-mesh, 15×15×15 k-mesh for the density of states): 2.0 min each on 16 vCPUs (AMD EPYC).", "Of these, the runs added for the analysis of the shells (methods run: r²SCAN) used 32 vCPU-minutes.", "Of these, the runs added for the analysis of the Fermi level (methods run: r²SCAN) used 32 vCPU-minutes.", "A calculation may also rest on runs that weren't added for it."]}}